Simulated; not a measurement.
{"step": "Zn(C2H5)* + MoO2Cl2* → Zn(C2H5)Cl* + MoO2Cl*", "face": "Mo(110)", "about": "Part of a network of reactions for the thermal atomic layer deposition of Mo on itself. The slab was cut from the crystal at rev-vdW-DF2's lattice (a = 3.149 Å), and is 6.7 Å thick, with its lowest 50% of atoms held. In rev-vdW-DF2's tests of this slab with Cl, CO and an adatom, a finer k-mesh than the energies' moved an energy of adsorption by up to 0.03 eV (1.5%), a wider cell (where the site was the same) by 0.02 eV (0.8%), and more held layers by 0.02 eV (0.9%), where the percentages are of those energies' mean size. ", "method": "Plane-wave PAW DFT in our DFT code. rev-vdW-DF2 made the structures and vibrations, from starts that learned potentials proposed, and r²SCAN+rVV10, optB88-vdW and RPBE are single points on those structures. optB88-vdW is close kin to rev-vdW-DF2, so their agreement shows little, and RPBE has no dispersion, so it binds large fragments too weakly. A star marks what is adsorbed. Each fragment is alone in its cell on a clean face, where a film that grows is crowded and rough. Energies are electronic, with no zero-point energy unless they say so. The slab is Mo64, with its lowest 32 atoms held, in a cell of 1.12 nm² by 25 Å, with a dipole correction. Its k-mesh is 2×2 shifted for structures and 3×3 for energies, which are extrapolated from a Gaussian smearing of 0.2 eV. Each energy had a search for lower electronic states. rev-vdW-DF2's also tested for a magnet, and the other methods have spin only where it found one. Reactants and products are each at their lowest found, and apart, from runs that aren't among those timed here. For a metal complex that any cycle doses, a whole silane, H2, O2, O3 and N2O, that is only among the forms in which it lands from the gas.", "search": "The learned potential PET-MAD began 36 scans and 80 guesses with the bonds half made, and refined the lowest.", "known_errors": ["Against 9 binding energies of H, O and small molecules on Ru, Rh and Ir, derived from measurements, the mean absolute error was 0.33 eV (29% of the mean size) in rev-vdW-DF2, 0.49 (43%) in r²SCAN+rVV10, 0.33 (29%) in optB88-vdW and 0.29 (25%) in RPBE. In rev-vdW-DF2, all of them were too strong. RPBE's error is mostly that of NH₃ and two alkanes, which it binds too weakly or not at all. In rev-vdW-DF2, 7 differences between them of over 0.2 eV (0.61 on average) were 25% off, and 100% had the right sign. So rev-vdW-DF2 missed our pass mark (0.2 eV and 25%, with differences under 50% off and 85% right in sign). Trends between faces are barely tested. No measured case had a halogen, a precursor or a large ligand, or was on Mo or a compound.", "In all 26 whole reactions that were checked against tabulated enthalpies (of metal halides, carbonyls and RuO₄), all four methods put the way from the gaseous precursor to the film too far uphill, by a mean 1.6 to 1.9 eV a molecule (47% to 57% of the mean size). Their spread doesn't show this error, and how it's shared among the steps is unknown.", "A random 162 steps were searched again on PET-MAD alone, about three times as hard and from another seed. In rev-vdW-DF2 its top was over 0.1 eV lower (about 14% of a typical barrier) in 24, and that much higher in 11. Only 10 of the lower ones were converged saddles that lead to the products, and those were at most 0.5 eV lower.", "As a test of the program alone, VASP made r²SCAN+rVV10 single points on the same structures for 1099 steps of smaller fragments without spin. Its barriers differed from our DFT code's by a mean 0.004 eV (0.6% of their mean size), and by at most 0.03."], "outcome": "Its barrier is unknown, which doesn't show that the step is slow. The search with the potential found no path from these reactants to these products.", "notes": ["Zn(C2H5)Cl* has no energy, as it relaxed to Zn(C2H5)* + Cl*."], "run_times": ["a search for a fragment's poses with the learned potential PET-MAD (72 atoms): 398 s on 16 vCPUs (AMD EPYC).", "a search for a step's saddles with the learned potential PET-MAD (77 atoms): 1,661 s on 16 vCPUs (Intel Xeon)."]}